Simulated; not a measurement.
{"formula": "SrCa2Al2", "space_group": "C2/m", "property": "magnetic ground state among collinear orders", "method": {"name": "r²SCAN", "program": "dft", "known_error": "On metals with no moment on V to Ni or in an f shell in our tests, it told rightly whether a magnet has a net moment or is an antiferromagnet in 4 of 7, gave moments to 7 of 18 that have no magnetic order, and made weak magnets' moments several times too large. Its competing phases and elements may have used any of our builds. Put on one zero, their energies agreed within 0.13 meV per atom in nine of ten, but about one magnetic run in fifty ended in another state."}, "notes": ["The moments are spins alone, and a site's is that within a sphere whose radius is about 0.4 of its atom's shortest bond."], "caution": "Some of these results are doubtful; see the notes after them.", "values": {"magnetic_order": "antiferromagnetic", "kind_of_order_is_decided_in_this_method": true, "net_moment_μB_per_formula_unit": 0.0, "site_moments_μB": {"Ca": [0.01, -0.01], "Al": [0.02, -0.02]}, "list_of_orders": [{"order": "spins opposed in all of the Al–Al pairs at 2.69 Å and all at 5.42 Å", "energy_meV_per_magnetic_atom": -5.4}, {"order": "the ground state's order (spins opposed in all of the Al–Al pairs at 2.69 Å and none at 5.42 Å)", "energy_meV_per_magnetic_atom": -5.3}, {"order": "parallel spins", "energy_meV_per_magnetic_atom": 0}]}, "structure": {"cell": {"a": 12.405, "b": 4.499, "c": 6.272, "beta": 100.63}, "sites": [["Sr", "2a", 0, 0, 0], ["Ca", "4i", 0.3458, 0, 0.4134], ["Al", "4i", 0.2726, 0, 0.8986]], "relaxed_in": "r²SCAN", "starting_structure": "a calculated one from the Alexandria database"}, "ground_state": {"method": "r²SCAN", "program": "dft", "energy_above_hull_meV_per_atom": 69}, "notes_on_the_results": {"notes": ["By their coarse meshes of k-points, the list's energies can be several meV off.", "Spins are opposed in all of the Al–Al pairs at 2.69 Å. Each spin is spread over several atoms or lies between them. The spin density's absolute value adds up to 0.83 μB per formula unit, and the moments within atomic spheres, without their signs, to 0.05. The state that counts as parallel spins has a net moment of 0.38 μB per formula unit, though part of that state's own spin density is opposed, so that its absolute value adds up to 0.72. DFT often gives a metal weak moments that the real one lacks, so this one's may not be real.", "This is the lowest state found from 17 collinear starts. The list's distances and energies, per Al, are from rougher runs with fewer k-points, on the structure relaxed from parallel spins. With the full k-points, and relaxed only where that promised a gain, this state lies 4.1 meV per Al below parallel spins. Relaxing this order promised next to no gain, so its structure is the one to which the parallel start relaxed. Most of the moment lies outside the spheres of the atoms that count as magnetic, so these energies aren't couplings between those atoms' spins. The list leaves out the starts that lost their opposed spins, or that were compared only on other k-points, and some higher states. With the full k-points, the start that is lowest in the list ends 6.9 meV per Al above this order, before either is relaxed.", "Another opposed order of its spins, which wasn't relaxed, may lie as low, and would have somewhat different moments and bands."]}}